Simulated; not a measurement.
{"formula": "Sb2S3", "space_group": "Pnma", "property": "an insulator's optical gap, which is its quasiparticle gap less the exciton's binding", "method": {"name": "G₀W₀ with the Wannier–Mott model, starting from the crystal as relaxed in r²SCAN+rVV10", "program": "dft", "as_run": ["Optical gap by G₀W₀, with the Wannier–Mott model in place of the Bethe–Salpeter equation, in the DFT code, from r²SCAN's states on its structure from r²SCAN+rVV10. Spin–orbit coupling, phonons and the ions' screening are left out."], "by_quantity": ["optical gap: G₀W₀ and the Wannier–Mott model, for the lowest exciton, which may be dark or indirect; estimated for the indirect exciton, with the direct one at 2.00 eV, and with the binding by the Wannier–Mott model"], "in_general": "The lowest singlet exciton's binding energy is taken off G₀W₀'s gap from r²SCAN, which copper can make 1 eV too low. Spin–orbit coupling, phonons and the ions' screening are left out. The result missed 45 measured optical gaps above 3 eV by 0.4 eV on average, against HSE06's 0.8. It was 0.3 eV too high in d⁰ and f⁰ oxides under 5 eV, probably partly because our basis is incomplete, and averaged 0.3 too low above 5 eV. The DFT code calculates the quasiparticle levels and solves the equation. Our own scripts extrapolate both in k-points and basis, subtract the binding from the gap, and solve the Wannier–Mott model for an exciton that is too wide.", "caveats": ["No parameter was fitted to measurement, but r²SCAN is G₀W₀'s usual start here because it came nearest to measured gaps in tests, which may have included this crystal."]}, "notes": ["Optical gap by G₀W₀, with the Wannier–Mott model in place of the Bethe–Salpeter equation, in the DFT code, from r²SCAN's states on its structure from r²SCAN+rVV10. Spin–orbit coupling, phonons and the ions' screening are left out."], "caution": "Some of these results are doubtful; see the notes after them.", "structure": {"cell": {"a": 11.479, "b": 3.842, "c": 11.214}, "sites": [["Sb", "4c", 0.0289, 0.25, 0.1732], ["Sb", "4c", 0.3526, 0.25, 0.965], ["S", "4c", 0.0496, 0.25, 0.6223], ["S", "4c", 0.2046, 0.25, 0.3091], ["S", "4c", 0.376, 0.25, 0.5608]], "relaxed_in": "r²SCAN+rVV10", "starting_structure": "a measured one from the Crystallography Open Database"}, "values": {"optical_gap_by_G₀W₀_and_the_Wannier–Mott_model_in_eV": "1.87 (estimated for the indirect exciton, with the direct one at 2.00 eV, and with the binding by the Wannier–Mott model)", "energy_of_the_lowest_direct_exciton_by_G₀W₀_and_the_Wannier–Mott_model_in_eV": 2.0, "excess_of_the_least_direct_gap_over_the_band_gap_by_G₀W₀_before_the_exciton_in_eV": 0.13, "binding_energy_of_the_exciton_that_the_optical_gap_counts_in_eV": "0.05 (by the Wannier–Mott model)", "band_gap_by_G₀W₀_before_the_exciton_in_eV": 1.92, "is_found_to_have_a_dark_or_weak_lowest_exciton_with_no_bright_line_within_0.4_eV_(counted_as_no_if_its_brightness_isn't_calculated)": false}, "notes_on_the_results": {"notes": ["Band gap by G₀W₀: 1.92 eV, indirect, from Γ to the zone-boundary point k = (0, 0, 0.5). At their nearest, the two edges' k-points lie 0.28 Å⁻¹ apart. The least direct gap is 2.05 eV, at Γ. Here k is in the reciprocal axes of the conventional cell.", "The bands' curvature at r²SCAN's least direct gap suggests, by its mean over directions, an exciton with a radius of 17 Å, too wide for the equation's k-meshes, so the equation wasn't tried. The Wannier–Mott model stands in, with r²SCAN's masses and an electronic permittivity of 11.19 by perturbation theory. It gives a binding energy of 0.05 eV. The model is solved variationally, with a hydrogen-like orbit that has its own radius along each axis, since a mean over directions would bind this exciton too weakly. The exciton's brightness isn't calculated.", "Optical gap: 1.87 eV, with a numerical error of about 0.07 eV. That is an estimate of the indirect exciton's energy. Only the direct exciton is calculated, which lies at 2.00 eV, and the indirect one is taken to be bound as strongly. Light makes an indirect exciton only with a phonon, so absorption begins weakly.", "Spin–orbit coupling narrows r²SCAN's gap by 0.06 eV, which isn't included."], "on_the_method": {"caveats": ["The bands' curvature at r²SCAN's least direct gap suggests, by its mean over directions, an exciton with a radius of 17 Å, too wide for the equation's k-meshes, so the equation wasn't tried. The Wannier–Mott model stands in, with r²SCAN's masses and an electronic permittivity of 11.19 by perturbation theory. It gives a binding energy of 0.05 eV.", "Optical gap: 1.87 eV, with a numerical error of about 0.07 eV. That is an estimate of the indirect exciton's energy."], "uncertainty_of_the_calculation": {"optical gap": "0.07 eV"}}}, "run_times": {"this_calculation": ["G₀W₀@r²SCAN quasiparticle energies with their ground state, 3 runs (20 atoms): from 2.9 min (2 k-points, 1,219 bands, 100 eV screening cutoff) to 19 min (2 k-points, 1,328 bands, 105 eV screening cutoff) on 4 vCPUs (Intel Xeon), summing to 28 min.", "G₀W₀@r²SCAN quasiparticle energies with their ground state, 2 runs (20 atoms): 6.3 min (2 k-points, 2,500 bands, 165 eV screening cutoff) and 11 min (12 k-points, 1,219 bands, 100 eV screening cutoff) on 16 vCPUs (Intel Xeon).", "G₀W₀@r²SCAN quasiparticle energies with their ground state (20 atoms, 2 k-points, 4,828 bands, 260 eV screening cutoff): 16 min on 60 vCPUs (AMD EPYC).", "r²SCAN+rVV10 single point with band energies (20 atoms, 20 k-points, bands at 4 k-points): 17 s on 4 vCPUs (Intel Xeon).", "r²SCAN single point, 2 runs (20 atoms): 14 s (20 k-points) and 20 s (90 k-points) on 4 vCPUs.", "r²SCAN single point with band energies, 3 runs (20 atoms): from 13 s (90 k-points, bands at 53 k-points) to 18 s (90 k-points, bands at 1 k-point) on 16 vCPUs, summing to 46 s.", "r²SCAN single point with band energies, 5 runs (20 atoms, 20 k-points): from 10 s (bands at 2 k-points) to 27 s (bands at 16 k-points) on 4 vCPUs (Intel Xeon), summing to 99 s.", "r²SCAN DFPT permittivity and Born charges with their ground state (20 atoms, 48 k-points, 256-point k-mesh for the field's response in a reduced basis): 6.7 min on 16 vCPUs (AMD EPYC).", "r²SCAN+SOC single point with band energies (20 atoms, 20 k-points, with a search for the band edges over many further k-points): 31 min on 16 vCPUs (Intel Xeon).", "Together these used 33 vCPU-hours."]}}